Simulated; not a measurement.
{"formula": "RuNb3(PO4)6", "space_group": "R3", "property": "band gap", "method": {"name": "HSE06, without phonons or spin–orbit coupling", "program": "dft", "known_error": "In our one test on a magnet of a 4d or 5d metal HSE06's gap was about 2 eV wider than the measured one, and in 44 magnetic insulators of 3d metals it missed by 0.7 eV on average."}, "notes": ["HSE06's band edges were sought on its k-mesh, at points where the ground state's bands lie at or near their edges, and where its own levels pointed to a narrower gap. So a place that symmetry doesn't fix is usually taken from those bands, and is only rough.", "An atomic sphere holds only a third to three quarters of a 4d or 5d ion's spin.", "Coordinates of k are in the reciprocal axes of the conventional cell.", "The remaining notes are on the crystal's structure and ground state.", "r²SCAN can choose the wrong magnetic order, or give one to a crystal that really has none."], "caution": "The crystal's structure or ground state is in some doubt; see the notes after the results.", "values": {"band_gap_eV": 2.15, "gap_type": "direct", "valence_top_at": "near k = (0, 0, 1)", "conduction_bottom_at": "near k = (0, 0, 1)", "least_direct_gap_eV": 2.15, "sizes_of_the_largest_moments_within_atomic_spheres_μB": {"Ru": 0.66}}, "structure": {"cell": {"a": 8.594, "c": 22.335}, "sites": [["Ru", "3a", 0, 0, 0.0022], ["Nb", "3a", 0, 0, 0.2174], ["Nb", "3a", 0, 0, 0.4993], ["Nb", "3a", 0, 0, 0.714], ["P", "9b", 0.005, 0.2806, 0.1055], ["P", "9b", 0.0049, 0.7183, 0.6084], ["O", "9b", 0.0055, 0.8185, 0.5511], ["O", "9b", 0.0045, 0.8158, 0.2666], ["O", "9b", 0.0574, 0.2156, 0.7606], ["O", "9b", 0.0716, 0.2184, 0.0538], ["O", "9b", 0.1461, 0.4788, 0.1172], ["O", "9b", 0.1585, 0.4737, 0.8302], ["O", "9b", 0.1799, 0.7188, 0.3278], ["O", "9b", 0.1862, 0.7374, 0.6161]], "relaxed_in": "r²SCAN", "starting_structure": "a guess, made by putting other elements into another crystal's structure, and relaxing or resizing it with learned potentials"}, "ground_state": {"method": "r²SCAN", "program": "dft", "energy_above_hull_meV_per_atom": 0, "band_gap_eV": 0.74, "magnetic_order": "ferromagnetic", "kind_of_order_is_decided_in_this_method": false}, "notes_on_the_results": {"notes": ["Both edges belong to the minority spin.", "The remaining notes are on the crystal's structure and ground state.", "The magnetic order is undecided, since the lowest states are too close to rank with confidence. The spins lie 8.6 Å or more apart and hardly couple, so they would be paramagnetic at all but the lowest temperatures.", "The ground state leaves out spin–orbit coupling, which is strong on Ru, and can change or remove the moments, and with them the order and any gap."]}, "run_times": {"this_property": ["HSE06 single point with band energies (34 atoms, 16 k-points, bands at 4 k-points, spin-polarised): 2.5 min on 16 vCPUs (AMD EPYC)."]}}